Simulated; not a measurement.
{"formula": "Ba3Np2PuO9", "space_group": "C2/m", "property": "band gap", "method": {"name": "HSE06, without phonons or spin–orbit coupling", "program": "dft", "known_error": "We have no test on such magnets, and in our tests on four magnetic dioxides of actinides HSE06 missed the measured gap by 0.3 eV on average."}, "notes": ["Whether the gap is direct is judged in the zone of the magnetic cell, which is twice as large as the crystal's primitive cell and folds its bands.", "Spin–orbit coupling, which is left out, splits a partly filled f shell, and may change this gap markedly.", "The remaining notes are on the crystal's structure and ground state.", "A partly filled 5f shell has several states in r²SCAN, and a calculation can end in one that is up to 0.1 eV per atom above the lowest, with another gap and another ranking of the magnetic orders. An order of the 5f electrons can distort a crystal far more here than it really does: in our tests it strained a cubic one by 3.5%.", "The ground state's moments on neptunium and plutonium are the spins alone, without the orbital moments that spin–orbit coupling brings. The real moments on neptunium and plutonium, and their order, may be quite different, or they may vanish.", "r²SCAN puts the filled 5f levels of neptunium and plutonium too high and the empty ones too low, so the real gap may be much wider than r²SCAN's, as it was by 1.5 to 2 eV in our tests of three dioxides.", "r²SCAN can choose the wrong magnetic order, or give one to a crystal that really has none."], "caution": "Some of these results are doubtful; see the notes after them.", "values": {"band_gap_eV": 2.8, "gap_type": "indirect", "least_direct_gap_eV": 2.85, "band_gap_with_spin_orbit_eV": null}, "structure": {"cell": {"a": 10.805, "b": 6.22, "c": 7.676, "beta": 90.31}, "sites": [["Ba", "2a", 0, 0, 0], ["Ba", "4i", 0.328, 0, 0.3306], ["Np", "4i", 0.3284, 0, 0.8298], ["Pu", "2c", 0, 0, 0.5], ["O", "2b", 0, 0.5, 0], ["O", "4e", 0.25, 0.25, 0], ["O", "4i", 0.1402, 0, 0.7073], ["O", "8j", 0.1116, 0.247, 0.3584]], "relaxed_in": "r²SCAN", "starting_structure": "a calculated one from the Alexandria database"}, "ground_state": {"method": "r²SCAN", "program": "dft", "energy_above_hull_meV_per_atom": 30, "band_gap_eV": 0.74, "band_gap_with_spin_orbit_eV": 0.79, "magnetic_order": "antiferromagnetic", "kind_of_order_is_decided_in_this_method": false}, "notes_on_the_results": {"notes": ["HSE06's state is the lower of two that were found with the d or f orbitals filled differently, by 10 meV per atom.", "HSE06 with spin–orbit coupling isn't set up here for magnets. The change that the coupling makes in r²SCAN would leave a gap of 2.85 eV, but what it does to this partly filled shell there needn't hold in HSE06.", "The remaining notes are on the crystal's structure and ground state.", "The crystal's relaxation began in space group P-3m1 with 15 atoms in the primitive cell, and didn't keep that symmetry.", "A run with spin–orbit coupling can settle in several states, so it was started both afresh and from the saved density of a run without the coupling. The start from the density gives the values with the coupling, since it ended 88 meV per Np or Pu atom below the fresh start, which had a gap of 0.81 eV. These starts can't rule out a still lower state. Each run that read the density was on the DFT code, and its time includes a repeat of the run that saved it.", "The magnetic order is undecided, since the states that were compared may fill their orbitals differently."]}, "run_times": {"this_property": ["HSE06 single point with band energies (30 atoms, 18 k-points, bands at 8 k-points, spin-polarised): 43 min on 16 vCPUs (Intel Xeon).", "HSE06 single point with band energies (30 atoms, 18 k-points, bands at 8 k-points, spin-polarised): 16 min on 32 vCPUs (Intel Xeon).", "PBEsol+U single point, 2 runs (30 atoms, 8 k-points, spin-polarised): 56 s to 6.8 min each on 4 vCPUs (Intel Xeon).", "PBEsol+U search for the lowest filling of the orbitals (30 atoms, 8 k-points, spin-polarised, light settings): 6.9 min on 4 vCPUs (Intel Xeon).", "Together these used 21 vCPU-hours."]}}